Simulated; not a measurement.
{"formula": "MnNiRh2", "space_group": "I-4m2", "property": "Bader charges", "method": {"name": "r²SCAN, with Bader's analysis of the density", "program": "our DFT code", "known_error": "In our tests on over 100 crystals, our DFT code's and VASP's mean charges of an element differed by 0.01 e in the median, and by about 0.3 e at most, in perchlorates, where our DFT code's match a calculation with all the electrons."}, "notes": ["A Bader charge is not an oxidation state: in a salt it's usually smaller, and in an alloy it also counts how the atoms share the space.", "Our own script averages the atoms' charges, and gives any maximum of the density on a bond between two like atoms of a non-metal or metalloid to those atoms.", "Electrons between the atoms, as in an electride, count as an atom's unless the density has a maximum there.", "The remaining notes are on the crystal's structure and ground state.", "r²SCAN can give a metal moments that are too large, or that the real one lacks, and can choose the wrong order."], "structure": {"cell": {"a": 3.685, "c": 7.635}, "sites": [["Mn", "2a", 0, 0, 0], ["Ni", "2c", 0, 0.5, 0.25], ["Rh", "2b", 0, 0, 0.5], ["Rh", "2d", 0, 0.5, 0.75]], "relaxed_in": "r²SCAN", "starting_structure": "a calculated one from the Alexandria database"}, "values": {"mean_charges_e": {"Mn": 0.84, "Ni": -0.02, "Rh": -0.41}, "mean_basin_volumes_Å3": {"Mn": 9.9, "Ni": 11.3, "Rh": 15.3}}, "ground_state": {"method": "r²SCAN", "program": "our DFT code", "energy_above_hull_meV_per_atom": 46, "magnetic_order": "antiferromagnetic"}, "run_times": {"this_property": ["Our DFT code, r²SCAN single point with Bader charges (8 atoms, 968 k-points, spin-polarised): 3.7 min on 4 vCPUs (Intel Xeon)."]}}